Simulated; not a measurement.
{"formula": "NaLi3Si6", "space_group": "Pnma", "property": "electric field gradients and quadrupole couplings", "method": {"name": "r²SCAN", "program": "dft", "known_error": "In our tests on 74 crystals, 83 quadrupole couplings of various elements lay typically 10% from the measured ones, and within 25% four times in five, though small ones can be far off."}, "notes": ["The gradients are for atoms at rest. Vzz is the tensor's principal value of largest size. A coupling is the size of eQVzz/h, for the isotope's tabulated quadrupole moment Q (Stone, IAEA, INDC(NDS)-0833, 2021). A site's number counts its element's sites in the structure's order."], "caution": "Some of these results are doubtful; see the notes after them.", "values": {"sites": {"Na": {"Vzz_1e21_V_per_m2": 0.64, "asymmetry": 0.15, "Vzz_axis": "at 41° to its shortest bond (to Li)", "isotope": "23Na", "quadrupole_coupling_size_MHz": 1.62, "highest_NQR_line_MHz": 0.811}, "Li1": {"Vzz_1e21_V_per_m2": -0.119, "asymmetry": 0.66, "isotope": "7Li", "quadrupole_coupling_size_MHz": 0.115, "highest_NQR_line_MHz": 0.062}, "Li2": {"Vzz_1e21_V_per_m2": -0.082, "asymmetry": 0.27, "isotope": "7Li", "quadrupole_coupling_size_MHz": 0.079, "highest_NQR_line_MHz": 0.04}, "Li3": {"Vzz_1e21_V_per_m2": -0.057, "asymmetry": 0.23, "isotope": "7Li", "quadrupole_coupling_size_MHz": 0.055, "highest_NQR_line_MHz": 0.028}, "Si1": {"Vzz_1e21_V_per_m2": -3.66, "asymmetry": 0.93}, "Si2": {"Vzz_1e21_V_per_m2": -0.97, "asymmetry": 0.76}, "Si3": {"Vzz_1e21_V_per_m2": 0.93, "asymmetry": 0.65}, "Si4": {"Vzz_1e21_V_per_m2": -2.88, "asymmetry": 0.6}, "Si5": {"Vzz_1e21_V_per_m2": -2.41, "asymmetry": 0.49}, "Si6": {"Vzz_1e21_V_per_m2": 1.37, "asymmetry": 0.27}}}, "structure": {"cell": {"a": 17.921, "b": 3.793, "c": 10.296}, "sites": [["Na", "4c", 0.0762, 0.25, 0.2494], ["Li", "4c", 0.028, 0.25, 0.5915], ["Li", "4c", 0.1873, 0.25, 0.9365], ["Li", "4c", 0.4323, 0.25, 0.5145], ["Si", "4c", 0.0547, 0.25, 0.8334], ["Si", "4c", 0.1959, 0.25, 0.4758], ["Si", "4c", 0.2488, 0.25, 0.2576], ["Si", "4c", 0.2944, 0.25, 0.64], ["Si", "4c", 0.3822, 0.25, 0.0039], ["Si", "4c", 0.3829, 0.25, 0.2416]], "relaxed_in": "r²SCAN", "starting_structure": "a calculated one from the Materials Project"}, "ground_state": {"method": "r²SCAN", "program": "dft", "energy_above_hull_meV_per_atom": 0, "magnetic_order": "none"}, "notes_on_the_results": {"notes": ["Where the asymmetry is near 1, Vzz's sign and axis say little.", "The remaining notes are on the crystal's structure and ground state.", "In r²SCAN, a gap as narrow as this crystal's is often half the real one, or less."]}, "run_times": {"this_property": ["r²SCAN single point with electric field gradients (40 atoms, 60 k-points): 10 s on 16 vCPUs (AMD EPYC)."]}}